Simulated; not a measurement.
{"formula": "Cs3CoI5", "space_group": "Pnma", "property": "Bader charges", "method": {"name": "r²SCAN+U+rVV10 (U = 2.3 eV on Co), with Bader's analysis of the density", "program": "our DFT code", "known_error": "In our tests on over 100 crystals, our DFT code's and VASP's mean charges of an element differed by 0.01 e in the median, and by about 0.3 e at most, in perchlorates, where our DFT code's match a calculation with all the electrons."}, "notes": ["Sites are numbered by element in the order of the structure's list, and are given only where an element's atoms differ by 0.05 e or more.", "A Bader charge is not an oxidation state: in a salt it's usually smaller, and in an alloy it also counts how the atoms share the space.", "Our own script averages the atoms' charges, and gives any maximum of the density on a bond between two like atoms of a non-metal or metalloid to those atoms.", "The values leave out spin–orbit coupling.", "The remaining notes are on the crystal's structure and ground state.", "In our tests on five chlorides and bromides, the gap in r²SCAN with a U was up to 1.5 eV too narrow.", "With spin–orbit coupling a gap in r²SCAN+U+rVV10 is usually too narrow, so it needn't be nearer the real one than the gap without.", "r²SCAN+U+rVV10 can choose the wrong magnetic order, or give one to a crystal that really has none."], "caution": "The crystal's structure or ground state is in some doubt; see the notes after the results.", "values": {"mean_charges_e": {"Cs": 0.82, "Co": 0.88, "I": -0.67}, "charges_of_unlike_sites_e": {"I1": -0.64, "I2": -0.8, "I3": -0.63, "I4": -0.64}, "mean_basin_volumes_Å3": {"Cs": 40.4, "Co": 14.9, "I": 54.8}}, "structure": {"cell": {"a": 9.863, "b": 11.608, "c": 14.484}, "sites": [["Cs", "4c", 0.0842, 0.25, 0.0469], ["Cs", "8d", 0.0784, 0.0129, 0.3267], ["Co", "4c", 0.1876, 0.25, 0.6051], ["I", "4c", 0.1396, 0.25, 0.7821], ["I", "4c", 0.3258, 0.25, 0.264], ["I", "4c", 0.4652, 0.25, 0.9921], ["I", "8d", 0.1913, 0.5578, 0.0629]], "relaxed_in": "r²SCAN+U+rVV10 (U = 2.3 eV on Co)", "starting_structure": "a measured one from the Crystallography Open Database"}, "ground_state": {"method": "r²SCAN+U+rVV10", "program": "our DFT code", "energy_above_hull_meV_per_atom": 0, "magnetic_order": "antiferromagnetic"}, "notes_on_the_results": {"notes": ["The remaining notes are on the crystal's structure and ground state.", "The ground state's band edges weren't searched for again with spin–orbit coupling, so its gap with that may be too wide."]}, "run_times": {"this_property": ["Our DFT code, r²SCAN+U+rVV10 single point with Bader charges (36 atoms, 24 k-points, spin-polarised): 5.9 min on 16 vCPUs (AMD EPYC)."]}}